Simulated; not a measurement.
{"formula": "AgCd2GaS4", "space_group": "Pmn2_1", "property": "an insulator's quasiparticle gap, as photoemission measures it", "method": {"name": "G₀W₀, starting from the crystal as relaxed in r²SCAN", "program": "dft", "settings": {"start": "PBE"}, "as_run": ["G₀W₀ from PBE, by the DFT code, on the structure that r²SCAN relaxed in the DFT code, with the screening's full dependence on frequency and without spin–orbit coupling or phonons."], "by_quantity": ["band gap, least direct gap: G₀W₀ from PBE"], "in_general": "One step of many-body perturbation theory corrects a starting functional's band edges for screened exchange and correlation. Excitons, phonons and spin–orbit coupling, which usually lower absorption edges, are left out. Started from r²SCAN it averaged 0.1 eV above 24 simple solids' measured gaps, and started from HSE06 0.3, scattering by 0.2. Those tests extrapolated the basis, where this calculation takes the DFT code's correction for it, and their errors needn't hold where compact d or f levels form a band edge. The DFT code calculates the quasiparticle levels. Our own scripts extrapolate them in k-points, apply the DFT code's correction for the incomplete basis, interpolate the corrections onto the crystal's denser bands, and for heavy atoms may estimate spin–orbit coupling from its effect in r²SCAN.", "caveats": ["One step of GW depends on its start. From PBE it usually leaves gaps too narrow, most with shallow filled d levels, or where it more than doubles PBE's gap."]}, "notes": ["G₀W₀ from PBE, by the DFT code, on the structure that r²SCAN relaxed in the DFT code, with the screening's full dependence on frequency and without spin–orbit coupling or phonons."], "caution": "Some of these results are doubtful; see the notes after them.", "structure": {"cell": {"a": 8.178, "b": 6.926, "c": 6.631}, "sites": [["Ag", "2a", 0, 0.1596, 0], ["Cd", "4b", 0.2472, 0.3239, 0.496], ["Ga", "2a", 0, 0.8228, 0.4998], ["S", "2a", 0, 0.1338, 0.6146], ["S", "2a", 0, 0.8201, 0.1557], ["S", "4b", 0.2324, 0.6749, 0.6125]], "relaxed_in": "r²SCAN", "starting_structure": "a measured one from the Crystallography Open Database"}, "values": {"band_gap_by_G₀W₀_from_PBE_in_eV": 2.32, "least_direct_gap_by_G₀W₀_from_PBE_in_eV": 2.32, "excess_of_the_least_direct_gap_over_the_band_gap_by_G₀W₀_from_PBE_in_eV": 0}, "notes_on_the_results": {"notes": ["Band gap by G₀W₀: 2.32 eV, direct, at Γ.", "In PBE, G₀W₀'s two edge states lie 1.13 eV apart. With bare exact exchange in place of PBE's exchange and correlation they would lie 8.1 eV apart, so screening takes back 5.8 eV. The quasiparticles' weights Z are 0.75 at the top and 0.79 at the bottom.", "Convergence: 32 k-points, with the screening and the empty bands cut off at 100 eV, give an unconverged 1.96 eV between the final edge states. Extrapolating the mesh, from 16 and 32 points, changes that by +0.05 eV. The DFT code's own correction for the incomplete basis, taken from two further runs on that finer mesh, one without it and one with it and with the program's own choice of bands and screening cutoff, changes those states' separation by +0.30 eV. The numerical error is about ±0.25 eV, mostly from the basis. That error's share from the basis isn't measured for this crystal, but is taken as 40% of the correction, and at least 0.25 eV.", "The compact d levels of Ag converge very slowly with the basis in GW, so where they form a band edge, the gap rests on the DFT code's correction for that basis, and may be off by a few tenths of an eV. Spin–orbit coupling changes r²SCAN's gap by under 0.02 eV."], "on_the_method": {"caveats": ["The compact d levels of Ag converge very slowly with the basis in GW, so where they form a band edge, the gap rests on the DFT code's correction for that basis, and may be off by a few tenths of an eV.", "The numerical error is about ±0.25 eV, mostly from the basis. That error's share from the basis isn't measured for this crystal, but is taken as 40% of the correction, and at least 0.25 eV."], "uncertainty_of_the_calculation": {"band gap": "0.25 eV"}}}, "run_times": {"this_calculation": ["G₀W₀@PBE quasiparticle energies with their ground state (16 atoms, 8 k-points, 949 bands, 100 eV screening cutoff): 9.5 min on 4 vCPUs (Intel Xeon).", "G₀W₀@PBE quasiparticle energies with their ground state, 2 runs (16 atoms, 949 bands, 100 eV screening cutoff): 12 min (16 k-points) and 33 min (32 k-points) on 16 vCPUs (Intel Xeon).", "G₀W₀@PBE quasiparticle energies without the basis correction, with their ground state (16 atoms, 32 k-points, 949 bands, 100 eV screening cutoff): 5.4 min on 16 vCPUs (Intel Xeon).", "G₀W₀@PBE quasiparticle energies with the basis correction, with their ground state (16 atoms, 32 k-points, 568 bands, 100 eV screening cutoff): 4.3 min on 16 vCPUs (Intel Xeon).", "r²SCAN single point with band energies (16 atoms, 36 k-points, bands at 7 k-points): 14 s on 4 vCPUs (AMD EPYC).", "r²SCAN+SOC single point with band energies (16 atoms, 36 k-points, with a search for the band edges over many further k-points): 41 s on 16 vCPUs (Intel Xeon).", "Together these used 15 vCPU-hours."]}}